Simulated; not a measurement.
{"formula": "MgNH", "space_group": "P6/m", "property": "dielectric response", "method": {"name": "r²SCAN perturbation theory, at 0 K", "program": "dft"}, "notes": ["Harmonic stretches of bonds to H lie several per cent above the real ones.", "Any group that turns in the real crystal, and would add to the static permittivity, is held here in one orientation.", "The indices and the reflectance, at normal incidence, hold well below the gap and above the vibrations, and the polarisability is by Clausius and Mossotti's relation. A single permittivity is a mean over directions, and the single index and the reflectance follow from the mean electronic permittivity. The principal indices are listed lowest first, and the birefringence is their spread.", "Tensors have x along a and y in the plane of a and b, and a Born tensor is that of the atom at its site's listed position, with a row for each direction of the field. An element's sites are numbered in the structure's order.", "The listed frequencies are harmonic, at Γ and transverse, with each degenerate set given once. Stability away from Γ wasn't calculated.", "The remaining notes are on the crystal's structure and ground state.", "A real form can lie above another if it is made at high pressure or temperature. DFT can also misrank two forms, as r²SCAN puts rutile above anatase, and hcp Co above bcc.", "The gap in r²SCAN is typically 20 to 30% too narrow, by our tests."], "caution": "The crystal's structure or ground state is in some doubt; see the notes after the results.", "structure": {"cell": {"a": 11.551, "c": 3.683}, "sites": [["Mg", "6j", 0.0709, 0.4269, 0], ["Mg", "6k", 0.1342, 0.7181, 0.5], ["N", "6j", 0.1376, 0.632, 0], ["N", "6k", 0.0756, 0.3459, 0.5], ["H", "6j", 0.2377, 0.6649, 0], ["H", "6k", 0.0571, 0.2493, 0.5]], "relaxed_in": "r²SCAN", "starting_structure": "a measured one from the Crystallography Open Database"}, "values": {"static_permittivity": 6.7, "electronic_permittivity": 3.01, "ionic_permittivity": 3.69, "refractive_index": 1.74, "principal_refractive_indices": [1.716, 1.716, 1.774], "birefringence": 0.058, "reflectance_below_the_gap": 0.072, "electronic_polarisability_Å3_per_formula_unit": 3.4, "static_permittivity_tensor": [[7.38, 0, 0], [0, 7.38, 0], [0, 0, 5.34]], "electronic_permittivity_tensor": [[2.94, 0, 0], [0, 2.94, 0], [0, 0, 3.15]], "born_charges_e": [{"site": "Mg1", "mean": 1.74, "tensor": [[2.06, 0.18, 0], [0.27, 1.44, 0], [0, 0, 1.72]]}, {"site": "Mg2", "mean": 1.66, "tensor": [[1.59, 0.36, 0], [0.39, 1.64, 0], [0, 0, 1.75]]}, {"site": "N1", "mean": -1.87, "tensor": [[-1.72, -0.11, 0], [-0.16, -1.94, 0], [0, 0, -1.96]]}, {"site": "N2", "mean": -1.73, "tensor": [[-2.17, -0.4, 0], [-0.33, -1.09, 0], [0, 0, -1.94]]}, {"site": "H1", "mean": 0.11, "tensor": [[-0.2, -0.13, 0], [-0.21, 0.31, 0], [0, 0, 0.22]]}, {"site": "H2", "mean": 0.1, "tensor": [[0.29, 0.2, 0], [0.15, -0.19, 0], [0, 0, 0.21]]}], "infrared_active_frequencies_cm-1": [136, 252, 310, 326, 389, 431, 478, 516, 518, 581, 583, 615, 698, 789, 3383, 3440], "permittivity_that_each_adds": [0.7, 0.44, 0.0, 0.12, 0.67, 0.57, 0.44, 0.05, 0.37, 0.02, 0.02, 0.22, 0.02, 0.04, 0.0, 0.0], "other_optical_frequencies_cm-1": [82, 101, 121, 124, 147, 170, 190, 217, 220, 225, 229, 243, 256, 259, 278, 310, 330, 337, 375, 394, 398, 426, 450, 462, 463, 487, 487, 489, 491, 492, 498, 502, 513, 513, 532, 538, 562, 563, 567, 573, 580, 581, 600, 602, 729, 744, 850, 865, 3375, 3378, 3385, 3439, 3460, 3462], "highest_polar_longitudinal_frequency_cm-1": 3440}, "ground_state": {"method": "r²SCAN", "program": "dft", "energy_above_hull_meV_per_atom": 6, "magnetic_order": "none"}, "notes_on_the_results": {"notes": ["Of the 3.69 that the ions add to the mean permittivity, 0.70 comes from the vibration at 136 cm⁻¹ (kinetic energy 65% Mg and 34% N), 0.67 from that at 389 cm⁻¹ (65% N and 29% Mg) and 0.57 from that at 431 cm⁻¹ (71% N and 20% Mg). The polar vibrations' mean frequency, weighted by what each adds and taken over inverse squares, is 253 cm⁻¹.", "The lowest optical vibration's kinetic energy is 61% Mg and 30% N, and the highest one's 94% H.", "The structure's symmetry forbids piezoelectricity.", "The remaining notes are on the crystal's structure and ground state.", "The crystal lies 6 meV per atom above another structure of this formula, one from our own calculations in space group Pnma."], "on_the_method": {"known_error": "In our tests against measurements, in r²SCAN, electronic permittivities of main-group and closed-shell compounds were typically 4% too high (65 crystals), and static ones under 20 were 4% off (85, mostly measured at room temperature), but no tested crystal was molecular or hydrogen-bonded."}}, "run_times": {"this_property": ["r²SCAN DFPT Γ-point phonons, permittivity and Born charges with their ground state (36 atoms, 72 k-points, further k-points of its own for the field's response): 1.7 min on 16 vCPUs (AMD EPYC)."]}}